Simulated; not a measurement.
{"material": "amorphous Ge₂₇As₂₀Te₅₃", "nominal_atomic_percent": {"As": 20.0, "Ge": 27.0, "Te": 53.0}, "how_its_cells_were_made": "A learned potential (a NEP) cooled 6 melts of about 100 atoms (starting temperature 1200 K) at 0.7 K/ps, under 0.3 GPa, and another, PET-MAD, annealed them. VASP, in r²SCAN+rVV10 without spin, then relaxed each glass's atoms and volume at 0 K. The melts were cooled under a load, which was chosen to bring six trial glasses near their measured densities. So fast a quench leaves more disorder than a real glass has, and the composition may really crystallise or unmix.", "cells": 6, "density": {"method": "The volume that VASP's r²SCAN+rVV10 gave after the learned potential's quench.", "known_error": "It was about 4% under the measured density in 32 chalcogenide glasses and films.", "g_per_cm3": 5.29}, "thermal_conductivity": {"method": "Calculated by the harmonic theory of Allen and Feldman, in r²SCAN+rVV10 without spin, by our plane-wave PAW DFT code. That relaxed each cell's atoms again at its volume, to 0.003 eV/Å, and found its force constants by perturbation theory, at 300 eV and Γ. They were interpolated to 4×4×4 wavevectors, with the long-ranged forces of the Born charges. Those forces are left out in cells 1, 2, 4 and 5, and the levels there are smeared by 0.05 eV. A mode's diffusivity sums its couplings to the others by the heat flux, and we gave that sum's delta function a Gaussian's standard deviation of 0.32 meV, which is four spacings of the lower half of the modes. The modes have Bose–Einstein statistics, and the structure is frozen at every temperature. Anharmonicity, the long free paths of sound waves, any electrons' heat and a film's interfaces are left out.", "known_error": "It usually reads low, and it failed its check on changes. For about 35 chalcogenide glasses and films at room temperature, it gave a median of about 0.75 of the measured value, and 0.6 to 1.15 for eight in ten. Most bulk selenides read about 0.7, as did Ge₂Sb₂Te₅, the best-measured film, while one laboratory's films and two Te-rich glasses mostly read high. It followed the changes among bulk Ge–Ga–Se glasses, but among like tellurides it did worse than assuming none. Other temperatures are unchecked, and many such glasses soften or crystallise below 600 K.", "numerical_tests": "In tests on about ten chalcogenide cells, another k-point moved the value at 300 K by up to 4%, and the recommended 500 eV by about 1% at most. Leaving out the Born charges' forces lowered it by 2 to 6%. VASP's force constants, with our own sum, gave 7% more in one cell. Twice the atoms moved GeSe₂'s by −1 ± 3%.", "cautions": ["Some of these results are doubtful; see the notes after them."], "at_300_k_w_per_m_k": 0.138, "its_standard_error_over_the_cells": 0.002, "by_cell_at_300_k_w_per_m_k": {"1": 0.135, "2": 0.135, "3": 0.138, "4": 0.147, "5": 0.136, "6": 0.136}, "thermal_diffusivity_at_300_k_mm2_per_s": 0.111, "by_temperature_w_per_m_k": {"100 K": 0.129, "150 K": 0.134, "200 K": 0.136, "250 K": 0.137, "300 K": 0.138, "400 K": 0.138, "500 K": 0.139, "600 K": 0.139}, "notes_on_the_results": {"cautions": ["In cell 3, some interpolated modes away from Γ are imaginary, and are left out.", "Cell 2: Its response to a field was very uneven, or off by over 10% by the program's estimate, so it was run again without the field."]}}, "minimum_thermal_conductivity": {"method": "Cahill and Pohl's formula, for comparison, with the speeds of sound from Voigt's averages of VASP's r²SCAN+rVV10 elastic constants. For those a learned potential proposed how the ions follow a strain.", "known_error": "It reads high. For about 35 chalcogenides, the value at 300 K was a median 1.3 times the measured one, and 1.1 to 2.1 for eight in ten. Such cells' Young's moduli average about 14% under the measured ones, so the speeds are probably a little low.", "longitudinal_and_transverse_speeds_km_per_s": [2.34, 1.27], "at_300_k_w_per_m_k": 0.27, "at_high_temperature_w_per_m_k": 0.27}, "thermodynamics": {"method": "Our harmonic sums over the same r²SCAN+rVV10 modes of our DFT code, at constant volume.", "known_error": "They weren't checked against measurements. They leave out anharmonicity, expansion, the glass transition and the configurational entropy.", "heat_capacity_j_per_g_k": {"100 K": 0.186, "150 K": 0.213, "200 K": 0.225, "250 K": 0.232, "300 K": 0.235, "400 K": 0.239, "500 K": 0.241, "600 K": 0.242}, "vibrational_entropy_at_300_k_j_per_k_and_mole_of_atoms": 45.0, "zero_point_energy_mev_per_atom": 22.2}, "vibrations": {"method": "Our sums over the same harmonic r²SCAN+rVV10 modes and Allen–Feldman diffusivities of our DFT code, with the cells pooled. A participation ratio is 1 where all atoms share a mode's energy equally.", "known_error": "They weren't checked against measurements. In four cells of various glasses, VASP's wavenumbers agreed within about 5 cm⁻¹ (root mean square). So small a cell describes the lowest band poorly, and overstates a localised mode's participation ratio.", "columns": ["per cent of the modes", "their mean diffusivity in mm²/s", "per cent of the conductivity at 300 K", "their mean participation ratio at Γ", "per cent of the infrared intensity at Γ, by the Born charges of cells 3 and 6"], "by_wavenumber_per_cm": {"0 to 20": [2.7, 0.503, 12.7, 0.34, 1.3], "20 to 40": [10.4, 0.278, 27.1, 0.42, 4.4], "40 to 60": [13.8, 0.197, 25.2, 0.44, 8.0], "60 to 80": [14.0, 0.139, 18.1, 0.45, 9.9], "80 to 100": [10.1, 0.089, 8.3, 0.38, 10.0], "100 to 120": [5.1, 0.04, 1.9, 0.22, 6.8], "120 to 140": [5.7, 0.029, 1.5, 0.16, 12.2], "140 to 160": [5.1, 0.017, 0.8, 0.11, 8.1], "160 to 180": [4.8, 0.014, 0.6, 0.09, 8.3], "180 to 200": [7.6, 0.015, 1.0, 0.11, 8.0], "200 to 220": [8.5, 0.022, 1.6, 0.14, 10.7], "220 to 240": [7.3, 0.016, 1.0, 0.11, 7.9], "240 to 260": [3.9, 0.007, 0.2, 0.06, 3.5], "260 to 280": [1.1, 0.002, 0.0, 0.03, 0.8]}}, "run_times": ["r²SCAN+rVV10 relaxation, perturbation theory and Allen–Feldman sums in our DFT code, 4 runs (100 atoms): 1,027 to 1,086 s each on 16 vCPUs (AMD EPYC).", "r²SCAN+rVV10 relaxation, perturbation theory with a field and Allen–Feldman sums in our DFT code, 3 runs (100 atoms): 1,127 to 3,163 s each on 16 vCPUs (AMD EPYC)."]}